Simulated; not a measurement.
{"formula": "La5Pt", "space_group": "Cm", "property": "Bader charges", "method": {"name": "r²SCAN, with Bader's analysis of the density", "program": "our DFT code", "known_error": "In our tests on over 100 crystals, our DFT code's and VASP's mean charges of an element differed by 0.01 e in the median, and by about 0.3 e at most, in perchlorates, where our DFT code's match a calculation with all the electrons."}, "notes": ["Sites are numbered by element in the order of the structure's list, and are given only where an element's atoms differ by 0.05 e or more.", "A Bader charge is not an oxidation state: in a salt it's usually smaller, and in an alloy it also counts how the atoms share the space.", "Our own script averages the atoms' charges, and gives any maximum of the density on a bond between two like atoms of a non-metal or metalloid to those atoms.", "The values leave out spin–orbit coupling.", "The remaining notes are on the crystal's structure and ground state.", "r²SCAN can give a metal moments that are too large, or that the real one lacks, and can choose the wrong order."], "caution": "Some of these results are doubtful; see the notes after them.", "structure": {"cell": {"a": 12.641, "b": 3.835, "c": 9.036, "beta": 105.9}, "sites": [["La", "2a", 0, 0, 0], ["La", "2a", 0.0625, 0, 0.4294], ["La", "2a", 0.2987, 0, 0.187], ["La", "2a", 0.3716, 0, 0.6355], ["La", "2a", 0.6828, 0, 0.8013], ["Pt", "2a", 0.7406, 0, 0.4062]], "relaxed_in": "r²SCAN", "starting_structure": "a calculated one from the Alexandria database"}, "values": {"mean_charges_e": null}, "ground_state": {"method": "r²SCAN", "program": "our DFT code", "energy_above_hull_meV_per_atom": 79, "magnetic_order": "ferrimagnetic"}, "notes_on_the_results": {"notes": ["A run for this analysis departs from the ground state's: a moment differs by 0.19 μB. So one of the two isn't converged, or they are in different states. For that reason its figures, which follow, don't count as the crystal's values.", "Bader charges, in e, as each element's mean: La +0.39 and Pt −1.94.", "Where an element's atoms differ, their charges by site are: La1 −0.08, La2 +0.73, La3 +0.67, La4 +0.56 and La5 +0.06.", "The atoms' regions have mean volumes, in Å³, of: La 35.4 and Pt 33.8."]}, "run_times": {"this_property": ["Our DFT code, r²SCAN single point with Bader charges, 2 runs (6 atoms, 480 k-points, spin-polarised): 4.8 to 6.6 min each on 16 vCPUs (Intel Xeon)."]}}